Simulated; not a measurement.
{"formula": "LaSiO3F", "space_group": "P-62c", "property": "electronic permittivity and Born charges", "method": {"name": "HSE06 perturbation theory, with the ions held, on the structure from r²SCAN", "program": "dft", "known_error": "In our tests of HSE06 on 19 crystals without moments, the electronic permittivity was typically 2% from the measured one, and at worst 35% too low."}, "notes": ["The indices and the reflectance, at normal incidence, hold well below the gap and above the vibrations, and the polarisability is by Clausius and Mossotti's relation. A single permittivity is a mean over directions, and the single index and the reflectance follow from the mean electronic permittivity. The principal indices are listed lowest first, and the birefringence is their spread.", "Tensors have x along a and y in the plane of a and b, and a Born tensor is that of the atom at its site's listed position, with a row for each direction of the field. An element's sites are numbered in the structure's order.", "The structure's stability wasn't tested in HSE06.", "The remaining notes are on the crystal's structure and ground state.", "The gap in r²SCAN is typically 20 to 30% too narrow, by our tests."], "values": {"electronic_permittivity": 2.98, "refractive_index": 1.73, "principal_refractive_indices": [1.725, 1.725, 1.728], "birefringence": 0.004, "reflectance_below_the_gap": 0.071, "electronic_polarisability_Å3_per_formula_unit": 7.48, "electronic_permittivity_tensor": [[2.97, 0, 0], [0, 2.97, 0], [0, 0, 2.99]], "born_charges_e": [{"site": "La", "mean": 4.11, "tensor": [[4.56, 0, 0], [0, 4.11, -0.3], [0, -0.53, 3.67]]}, {"site": "Si", "mean": 3.2, "tensor": [[3.16, -0.25, 0], [-0.17, 2.84, 0], [0, 0, 3.6]]}, {"site": "O1", "mean": -1.9, "tensor": [[-1.39, 0.34, 0], [0.29, -2.6, 0], [0, 0, -1.71]]}, {"site": "O2", "mean": -2.0, "tensor": [[-1.52, 0.09, 0.44], [0.13, -2.13, -0.35], [0.43, -0.34, -2.35]]}, {"site": "F1", "mean": -1.45, "tensor": [[-1.68, 0, 0], [0, -1.68, 0], [0, 0, -0.98]]}, {"site": "F2", "mean": -1.4, "tensor": [[-1.7, -0.06, 0], [0.06, -1.7, 0], [0, 0, -0.8]]}]}, "structure": {"cell": {"a": 7.082, "c": 10.892}, "sites": [["La", "6g", 0.3558, 0, 0], ["Si", "6h", 0.0468, 0.7751, 0.25], ["O", "6h", 0.2351, 0.0414, 0.25], ["O", "12i", 0.0772, 0.6815, 0.1232], ["F", "2a", 0, 0, 0], ["F", "4f", "1/3", "2/3", 0.5749]], "relaxed_in": "r²SCAN", "starting_structure": "a measured one from the Crystallography Open Database"}, "ground_state": {"method": "r²SCAN", "program": "dft", "energy_above_hull_meV_per_atom": 0, "magnetic_order": "none"}, "run_times": {"this_property": ["HSE06 single point (36 atoms, 2×2×2 k-mesh): 23 s on 16 vCPUs (AMD EPYC).", "HSE06 DFPT permittivity and Born charges with their ground state (36 atoms, 2×2×2 k-mesh): 6.8 min on 16 vCPUs (AMD EPYC).", "Together these used 1.9 vCPU-hours."]}}